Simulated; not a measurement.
{"formula": "I3Cl", "space_group": "Cmc2_1", "property": "effective masses", "method": {"name": "r²SCAN+rVV10 without spin–orbit coupling or phonons, as the bare bands' conductivity masses, averaged over each edge's carriers at 300 K", "program": "The DFT code and BoltzTraP2 26.3.1", "known_error": "In our tests against HSE06 with spin–orbit coupling, r²SCAN's mean masses were 8% off for the electrons of 12 semiconductors and 13% off for the holes of nine, which were mostly too light."}, "notes": ["A carrier's mass is the harmonic mean over directions.", "The distance to the next band is the least at one k-point, among the states within 0.1 eV of the edge.", "Spin–orbit coupling on its heavy atoms can change the masses markedly.", "Values are capped at 50 mₑ. A heavier mass is only rough, and the interpolation's noise can make it far too light.", "Coordinates of k are in the reciprocal axes of the conventional cell.", "The remaining notes are on the crystal's structure and ground state.", "The gap of a halide in r²SCAN+rVV10 is typically 25 to 35% too narrow, by our tests."], "caution": "The crystal's structure or ground state is in some doubt; see the notes after the results.", "structure": {"cell": {"a": 7.537, "b": 11.731, "c": 8.454}, "sites": [["I", "4a", 0, -0.0026, 0], ["I", "4a", 0, 0.1704, 0.2438], ["I", "4a", 0, 0.4945, 0.7926], ["Cl", "4a", 0, 0.3739, 0.545]], "relaxed_in": "r²SCAN+rVV10", "starting_structure": "a calculated one, made by putting other elements into a structure from the Materials Project or the Crystallography Open Database and relaxing it with the learned potential PET-OMat"}, "values": {"electron_mass_mₑ": 3.0, "electron_masses_by_direction_mₑ": {"along c": 1.6, "along b": 3.8, "along a": 8.3}, "electron_density_of_states_mass_mₑ": 4.4, "effective_density_of_conduction_states_at_300_K_per_cm3": 2.3e+20, "conduction_bottom_at": "near k = (0, 0.44, 0)", "distance_to_the_next_conduction_band_eV": 0.53, "hole_mass_mₑ": 2.0, "hole_masses_by_direction_mₑ": {"along c": 1.3, "along a": 1.4, "along b": "over 50"}, "hole_density_of_states_mass_mₑ": 4.0, "effective_density_of_valence_states_at_300_K_per_cm3": 2e+20, "valence_top_at": "zone-boundary point k = (0, 1, 0)", "distance_to_the_next_valence_band_eV": 0.39}, "ground_state": {"method": "r²SCAN+rVV10", "program": "dft", "energy_above_hull_meV_per_atom": 81, "magnetic_order": "none"}, "notes_on_the_results": {"notes": ["The valence band comes within 0.02 eV of its top at a point near k = (0, 0.44, 0) too.", "Holes, whose edge lies at the zone-boundary point k = (0, 1, 0): 1.32 mₑ along c, 1.42 along a and 350 along b, with a harmonic mean of 2.05. Their band comes within 0.02 eV of that edge at a point near k = (0, 0.44, 0), where the gap counts as direct. Their density-of-states mass, with all bands and valleys, is 4.03 mₑ. At the edge's own wavevector, the next band lies 0.62 eV lower. Among the states within 0.1 eV of the edge, that vertical distance falls to about 0.39 eV.", "The remaining notes are on the crystal's structure and ground state.", "The crystal's relaxation moved far from the starting structure.", "The crystal lies 81 meV per atom above another structure of this formula, one built by analogy in space group Pmmn."]}, "run_times": {"this_property": ["r²SCAN+rVV10 single point with band energies, 2 runs (8 atoms, 36 k-points): 18 s (bands at 2 k-points) and 21 s (bands at 34 k-points) on 4 vCPUs (Intel Xeon).", "r²SCAN+rVV10 single point with band energies, 4 runs (8 atoms, 36 k-points): from 16 s (bands at 187 k-points) to 40 s (bands at 320 k-points) on 16 vCPUs (Intel Xeon), summing to 2.2 min.", "BoltzTraP2, band interpolation and Boltzmann transport (8 atoms, 5 bands, 444 irreducible k-points): 5 s on 4 vCPUs (AMD EPYC).", "Together these used 38 vCPU-minutes."]}}